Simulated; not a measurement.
{"formula": "RbAuSiS3", "space_group": "C2/m", "property": "band gap", "method": {"name": "HSE06, without phonons or spin–orbit coupling, but for the values that name the coupling", "program": "dft", "known_error": "In our tests on 150 semiconductors to which it gave 1 to 4 eV, HSE06 missed the measured gap by 0.3 eV on average, and was up to about 1 eV too narrow in ionic ones."}, "notes": ["HSE06's band edges were sought on its k-mesh, at points where the ground state's bands lie at or near their edges, and where its own levels pointed to a narrower gap. So a place that symmetry doesn't fix is usually taken from those bands, and is only rough.", "The change that spin–orbit coupling makes to the gap is from HSE06 made self-consistent with it.", "In our tests on 16 gaps under 4 eV, HSE06 with the coupling was 0.2 eV narrower than measured on average, and it can be 1 eV narrower in an ionic crystal.", "Coordinates of k are in the reciprocal axes of the conventional cell."], "structure": {"cell": {"a": 12.617, "b": 7.046, "c": 7.78, "beta": 111.34}, "sites": [["Rb", "4i", 0.1528, 0, 0.729], ["Au", "4g", 0, 0.2465, 0], ["Si", "4i", 0.4356, 0, 0.6163], ["S", "4i", 0.3823, 0, 0.317], ["S", "8j", 0.1195, 0.244, 0.3051]], "relaxed_in": "r²SCAN+rVV10", "starting_structure": "a calculated one from the Alexandria database"}, "values": {"band_gap_eV": 2.69, "gap_type": "indirect", "valence_top_at": "Γ", "conduction_bottom_at": "zone-boundary point k = (0, 0, 0.5)", "least_direct_gap_eV": 3.04, "least_direct_gap_at": "near k = (0.06, 0, −0.44)", "band_gap_with_spin_orbit_eV": 2.62, "least_direct_gap_with_spin_orbit_eV": 2.95}, "ground_state": {"method": "r²SCAN+rVV10", "program": "dft", "energy_above_hull_meV_per_atom": 15, "band_gap_eV": 2.07, "band_gap_with_spin_orbit_eV": 2.0, "magnetic_order": "none"}, "run_times": {"this_property": ["HSE06 single point with band energies, 2 runs (12 atoms): 7 s (15 k-points, bands at 2 k-points) and 23 s (30 k-points, bands at 4 k-points) on 16 vCPUs.", "HSE06+SOC single point with band energies (12 atoms, 15 k-points, bands at 2 k-points): 90 s on 16 vCPUs (Intel Xeon).", "Together these used 32 vCPU-minutes."]}}